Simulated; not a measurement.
{"formula": "KGaF4", "space_group": "Pnma", "property": "Bader charges", "method": {"name": "r²SCAN, with Bader's analysis of the density", "program": "our DFT code", "known_error": "In our tests on over 100 crystals, our DFT code's and VASP's mean charges of an element differed by 0.01 e in the median, and by about 0.3 e at most, in perchlorates, where our DFT code's match a calculation with all the electrons."}, "notes": ["A Bader charge is not an oxidation state: in a salt it's usually smaller, and in an alloy it also counts how the atoms share the space.", "Our own script averages the atoms' charges, and gives any maximum of the density on a bond between two like atoms of a non-metal or metalloid to those atoms.", "The remaining notes are on the crystal's structure and ground state.", "The gap of a halide in r²SCAN is typically 25 to 35% too narrow, by our tests."], "structure": {"cell": {"a": 12.185, "b": 7.47, "c": 7.631}, "sites": [["K", "4c", 0.0133, 0.25, 0.1244], ["K", "4c", 0.0289, 0.25, 0.6259], ["Ga", "8d", 0.248, 0.5009, 0.3751], ["F", "4c", 0.2811, 0.25, 0.3348], ["F", "4c", 0.2867, 0.25, 0.9158], ["F", "8d", 0.1003, 0.0432, 0.3641], ["F", "8d", 0.1046, 0.0462, 0.8865], ["F", "8d", 0.2448, 0.0451, 0.6251]], "relaxed_in": "r²SCAN", "starting_structure": "a measured one from the Crystallography Open Database"}, "values": {"mean_charges_e": {"K": 0.91, "Ga": 2.22, "F": -0.78}, "mean_basin_volumes_Å3": {"K": 18.9, "Ga": 6.5, "F": 14.7}}, "ground_state": {"method": "r²SCAN", "program": "our DFT code", "energy_above_hull_meV_per_atom": 0, "magnetic_order": "none"}, "notes_on_the_results": {"notes": ["The basins leave out 3% of the cell, where the density is under 0.001 electrons per bohr³."]}, "run_times": {"this_property": ["Our DFT code, r²SCAN single point with Bader charges (48 atoms, 75 k-points): 31 s on 16 vCPUs (Intel Xeon)."]}}